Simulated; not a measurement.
{"formula": "KTbP4O12", "space_group": "P2_1", "property": "refractive index and optical absorption", "method": {"name": "r²SCAN by independent particles, moved to HSE06's gap, without excitons, local fields, phonons or spin–orbit coupling", "program": "our DFT code"}, "notes": ["The 4f electrons of Tb are held in the core, so every transition from or to them is missing, and the real crystal can absorb light below these onsets.", "The onsets share the error of HSE06's gap. In our tests on 19 crystals other than halides to which it gave over 6 eV, HSE06 missed the measured gap, mostly an edge of absorption, by 0.65 eV on average, and was usually too narrow.", "The remaining notes are on the crystal's structure and ground state.", "Tb is calculated as trivalent, with its 4f electrons held in the core, so their moment and levels are left out. Its PAW file is pslibrary's, regenerated with an added f projector that was set by agreement with VASP.", "Tb's filled 4f level can really lie above the anions' bands, and narrow the gap greatly.", "The gap in r²SCAN is usually too narrow, unless a real 4f level lies inside it."], "structure": {"cell": {"a": 7.245, "b": 8.323, "c": 7.88, "beta": 91.68}, "sites": [["K", "2a", 0.2326, -0.0015, 0.2802], ["Tb", "2a", 0.2631, 0.3131, 0.757], ["P", "2a", 0.0637, 0.9377, 0.9044], ["P", "2a", 0.1158, 0.5656, 0.4006], ["P", "2a", 0.4009, 0.7304, 0.9022], ["P", "2a", 0.4978, 0.4637, 0.3803], ["O", "2a", 0.0264, 0.7205, 0.3529], ["O", "2a", 0.0363, 0.4254, 0.279], ["O", "2a", 0.074, 0.4097, 0.962], ["O", "2a", 0.1106, 0.509, 0.5791], ["O", "2a", 0.1805, 0.0835, 0.9274], ["O", "2a", 0.1886, 0.7804, 0.8895], ["O", "2a", 0.3243, 0.577, 0.3423], ["O", "2a", 0.3334, 0.0659, 0.615], ["O", "2a", 0.4136, 0.5678, 0.8261], ["O", "2a", 0.4655, 0.363, 0.533], ["O", "2a", 0.4739, 0.7594, 0.0782], ["O", "2a", 0.4903, 0.3551, 0.214]], "relaxed_in": "r²SCAN", "starting_structure": "a calculated one from the Materials Project"}, "values": {"refractive_index_at_long_wavelengths": 1.6, "electronic_permittivity": 2.56, "refractive_index_at_589_nm": 1.61, "birefringence_at_long_wavelengths": 0.007, "birefringence_at_589_nm": 0.008, "abbe_number": 80, "onset_of_direct_absorption_at_1_per_μm_eV": 8.23, "onset_above_band_gap_eV": 0.81, "onset_of_direct_absorption_at_10_per_μm_eV": 8.78, "direct_absorption_at_589_nm_per_μm": 0, "efficiency_of_an_ideal_solar_cell_0.5_μm_thick_by_direct_absorption_percent": 0.0}, "ground_state": {"method": "r²SCAN", "program": "our DFT code", "energy_above_hull_meV_per_atom": 0, "magnetic_order_without_4f_moments": "none"}, "notes_on_the_results": {"notes": ["Every transition is moved up by 1.18 eV, which makes the least direct gap 7.45 eV, as in HSE06. The band gap in HSE06 is 7.42 eV, and without phonons nothing is absorbed between the two.", "The transition across r²SCAN's least direct gap, at Γ, is weak: its Kane energy 2|p|²/m is 0.13 eV, as a mean over polarisations. The first transition at that point whose mean Kane energy is 1 eV or more lies 1.24 eV higher.", "Direct absorption that is under 1 per μm, but can still matter in a thick piece, begins at the least direct gap of 7.45 eV.", "Some polarisation reaches 1 per μm at 8.13 eV, and at 8.34 eV all of them do, a spread of 0.21 eV. The first polarisation lies at 35° from c and the last at 29° from a, 82° apart.", "Up to 14 eV, the mean ε₂, smoothed, has a peak of 3.1 at 10.9 eV."], "on_the_method": {"known_error": "We have no test with 4f electrons held in the core, and in our tests on 54 other crystals with direct gaps over 1.2 eV, it missed the refractive index measured below the gap by 3% on average."}}, "run_times": {"this_property": ["Our DFT code, HSE06 single point with band energies (36 atoms, 16 k-points, bands at 4 k-points): 5.0 min on 16 vCPUs (AMD EPYC).", "Our DFT code, r²SCAN single point with independent-particle optics, 2 runs (36 atoms, 36 k-points): 28 s (1 k-point for the optics, 82 empty bands) and 8.6 min (121 empty bands) on 16 vCPUs (AMD EPYC).", "Together these used 3.8 vCPU-hours."]}}